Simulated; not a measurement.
{"material": "MoTeS on ZrS₂", "family": "stacked monolayers of transition-metal dichalcogenides", "design": {"first": "ZrS2", "second": "MoTeS"}, "what": "The band offsets of one monolayer on another. The barrier for an electron is the second sheet's conduction edge less the first's, and for a hole the first's valence edge less the second's. Where a sheet's two faces are of different elements, the one named last faces the other sheet. A polar sheet's free structure may be given either way up. No sheet's stability was tested. Structures are Cartesian, in Å.", "method": "Each free sheet is relaxed in r²SCAN+rVV10 within its structure type, after a rough relaxation in PBEsol. Its band edges against the vacuum are HSE06's, with r²SCAN's shift by spin–orbit coupling. A slightly strained common cell, relaxed in r²SCAN+rVV10, adds the dipole that joining makes. It stands for a twisted or incommensurate stack, on which the spacing and binding depend. The sheets' mixing of states and screening of each other are left out, as are excitons, and an alloy is one ordered cell. All is in VASP, without spin polarisation.", "check_against_measurements": {"summary": "Five measured barriers for electrons, all between dichalcogenides of Mo, W or Pt, were missed by 0.07 eV on average, and the difference between two that share a sheet by 0.13 eV, against 0.29 for predicting no change. Three are differences of excitons' energies that neglect their binding, so are probably too small (Baranowski 2017, Catanzaro 2023, Zhao 2024), one is converted from a valence offset (Li 2021, with Goryca 2019's gaps), and the only one from tunnelling spectra was missed by 0.26 eV (Zhang 2025). No polar sheet, no sheet of Zr, Hf or Pd, and no gap or binding energy was checked.", "properties": {"barrier for electrons": {"bar": "missed, with only five measured junctions and four independent changes, where it asks for six of each (their error in a change was 0.13 eV, against 0.29 for predicting none)", "least_change_taken_as_resolved": "0.3 eV"}}, "failed": {"barrier for holes": "an error in a change of 1.12 eV, against a bar of 0.35 and 1.07 for predicting no change, mostly through three doubtful measurements among nine"}}, "caution": "Some of these results are doubtful; see the notes after them.", "first": {"name": "ZrS2", "formula": "ZrS2", "structure_type": "octahedra, like CdI₂", "edges_against_the_facing_vacuum_eV": {"r2SCAN": {"valence": -6.782, "conduction": -5.244}, "HSE06": {"valence": -7.099, "conduction": -5.074}, "HSE06_with_spin_orbit_shift": {"valence": -7.056, "conduction": -5.076}}, "edges_in_this_cell's_zone": ["Γ", "M"], "gap_eV": 1.981, "least_direct_gap_eV": 2.562, "vacuum_rise_from_far_to_facing_side_eV": -0.0, "before_relaxing": {"symbols": ["S", "Zr", "S"], "cell": [[3.6751, 0.0, 0.0], [-1.83755, 3.18273, 0.0], [0.0, 0.0, 16.900193]], "positions": [[-0.0, 2.12182, 7.0], [0.0, 0.0, 8.450097], [1.83755, 1.06091, 9.900193]]}, "relaxed": {"symbols": ["S", "Zr", "S"], "cell": [[3.678316, 0.0, 0.0], [-1.839158, 3.185515, 0.0], [0.0, 0.0, 16.88292]], "positions": [[-0.0, 2.123677, 7.0], [-0.0, 0.0, 8.44146], [1.839158, 1.061838, 9.88292]]}}, "second": {"name": "MoTeS", "formula": "MoTeS", "structure_type": "trigonal prisms, like MoS₂", "edges_against_the_facing_vacuum_eV": {"r2SCAN": {"valence": -6.036, "conduction": -4.918}, "HSE06": {"valence": -6.316, "conduction": -4.807}, "HSE06_with_spin_orbit_shift": {"valence": -6.302, "conduction": -4.812}}, "edges_in_this_cell's_zone": ["0.06 Å⁻¹ from Γ", "K"], "gap_eV": 1.49, "least_direct_gap_eV": 1.747, "vacuum_rise_from_far_to_facing_side_eV": 1.564, "before_relaxing": {"symbols": ["S", "Mo", "Te"], "cell": [[3.1571, 0.0, 0.0], [-1.57855, 2.734129, 0.0], [0.0, 0.0, 17.622371]], "positions": [[-0.0, 1.822753, 7.0], [0.0, 0.0, 8.576602], [-0.0, 1.822753, 10.622371]]}, "relaxed": {"symbols": ["S", "Mo", "Te"], "cell": [[3.353592, 0.0, 0.0], [-1.676796, 2.904296, 0.0], [0.0, 0.0, 17.358721]], "positions": [[-0.0, 1.936197, 7.0], [-0.0, 0.0, 8.468787], [-0.0, 1.936197, 10.358721]]}}, "alignment": "type II, with electrons in ZrS₂ and holes in MoTeS, 1.25 eV apart", "barriers_from_first_into_second_eV": {"electron": 0.244, "hole": -0.734}, "stack": {"principal_strains": [[0.017, 0.017], [-0.0162, -0.0162]], "spacing_A": 3.327, "rigid_binding_meV_per_A2": 15.5, "rise_of_second_sheet_by_the_dipole_eV": -0.02, "before_relaxing": {"symbols": ["S", "Zr", "S", "S", "Zr", "S", "S", "Zr", "S", "S", "Zr", "S", "S", "Zr", "S", "S", "Zr", "S", "S", "Zr", "S", "S", "Mo", "Te", "S", "Mo", "Te", "S", "Mo", "Te", "S", "Mo", "Te", "S", "Mo", "Te", "S", "Mo", "Te", "S", "Mo", "Te", "S", "Mo", "Te", "S", "Mo", "Te"], "cell": [[9.897709, 0.0, 0.0], [-4.948855, 8.571667, 0.0], [0.0, 0.0, 23.643641]], "positions": [[4.241875, 0.816349, 7.0], [6.362813, 1.224524, 8.44146], [4.948855, 2.857222, 9.88292], [3.534896, 4.489921, 7.0], [5.655833, 4.898096, 8.44146], [4.241875, 6.530794, 9.88292], [0.706979, 2.040873, 7.0], [2.827917, 2.449048, 8.44146], [1.413959, 4.081746, 9.88292], [2.827916, 8.163493, 7.0], [0.0, 0.0, 8.44146], [8.483751, 1.632699, 9.88292], [-0.0, 5.714445, 7.0], [2.120937, 6.122619, 8.44146], [0.706979, 7.755318, 9.88292], [7.069792, 3.265397, 7.0], [-0.706979, 3.673572, 8.44146], [-2.120937, 5.30627, 9.88292], [-3.534896, 6.938969, 7.0], [-1.413959, 7.347143, 8.44146], [2.120938, 0.408175, 9.88292], [-1.339619, 4.932037, 13.28492], [-2.989236, 5.884445, 14.753707], [-1.339619, 4.932037, 16.643641], [1.959618, 4.932037, 13.28492], [0.31, 5.884445, 14.753707], [1.959618, 4.932037, 16.643641], [5.258854, 4.932037, 13.28492], [3.609236, 5.884445, 14.753707], [5.258854, 4.932037, 16.643641], [0.31, 2.074815, 13.28492], [-1.339618, 3.027222, 14.753707], [0.31, 2.074815, 16.643641], [3.609236, 2.074815, 13.28492], [1.959618, 3.027222, 14.753707], [3.609236, 2.074815, 16.643641], [6.908472, 2.074815, 13.28492], [5.258854, 3.027222, 14.753707], [6.908472, 2.074815, 16.643641], [-2.989237, 7.78926, 13.28492], [0.31, 0.17, 14.753707], [-2.989237, 7.78926, 16.643641], [0.31, 7.78926, 13.28492], [3.609236, 0.17, 14.753707], [0.31, 7.78926, 16.643641], [3.609236, 7.78926, 13.28492], [6.908472, 0.17, 14.753707], [3.609236, 7.78926, 16.643641]]}, "relaxed": {"symbols": ["S", "Zr", "S", "S", "Zr", "S", "S", "Zr", "S", "S", "Zr", "S", "S", "Zr", "S", "S", "Zr", "S", "S", "Zr", "S", "S", "Mo", "Te", "S", "Mo", "Te", "S", "Mo", "Te", "S", "Mo", "Te", "S", "Mo", "Te", "S", "Mo", "Te", "S", "Mo", "Te", "S", "Mo", "Te", "S", "Mo", "Te"], "cell": [[9.897709, 0.0, 0.0], [-4.948855, 8.571667, 0.0], [0.0, 0.0, 23.557929]], "positions": [[4.238917, 0.817732, 7.001237], [6.362522, 1.22612, 8.4185], [4.950745, 2.857362, 9.834495], [3.536375, 4.49114, 7.000852], [5.654591, 4.89715, 8.419118], [4.241204, 6.530283, 9.83233], [0.708237, 2.039606, 7.0], [2.827685, 2.448354, 8.419101], [1.409758, 4.077312, 9.827797], [2.828671, 8.165641, 7.000501], [-4e-06, 6.1e-05, 8.419087], [8.485614, 1.631378, 9.834245], [-0.000578, 5.713321, 7.000579], [2.122193, 6.124486, 8.417227], [0.710598, 7.753747, 9.820611], [7.069981, 3.26196, 7.000756], [-0.705824, 3.671192, 8.418191], [-2.124603, 5.309914, 9.825661], [-3.5369, 6.93812, 7.000518], [-1.416015, 7.345828, 8.41671], [2.120168, 0.410428, 9.831363], [-1.334301, 4.930194, 13.161358], [-2.988761, 5.882455, 14.642725], [-1.339771, 4.93132, 16.557211], [1.963359, 4.936877, 13.159291], [0.311295, 5.884192, 14.645773], [1.960162, 4.931877, 16.556974], [5.260586, 4.931977, 13.151295], [3.611269, 5.886334, 14.641935], [5.258754, 4.931741, 16.556172], [0.312775, 2.075903, 13.15052], [-1.33879, 3.025355, 14.641339], [0.309998, 2.074505, 16.55543], [3.607558, 2.074869, 13.153209], [1.959792, 3.027853, 14.641241], [3.608881, 2.075024, 16.556251], [6.906514, 2.076464, 13.152664], [5.257983, 3.027386, 14.640991], [6.908241, 2.074949, 16.556087], [-2.989448, 7.784384, 13.156396], [0.309972, 0.170498, 14.640066], [-2.989918, 7.789016, 16.556388], [0.307084, 7.79011, 13.167194], [3.606646, 0.170432, 14.643653], [0.309751, 7.789581, 16.557929], [3.607512, 7.792745, 13.15386], [6.908324, 0.171632, 14.642944], [3.609427, 7.78954, 16.55603]]}}, "notes_on_the_results": {"warnings": ["One barrier is too near zero for this method to settle the type of alignment."]}, "run_times": ["r²SCAN+rVV10 relaxation of a free sheet in VASP, on 9×9 k-points (3 atoms): 298 s on 16 vCPUs (Intel Xeon).", "r²SCAN and HSE06 bands of a free sheet in VASP, on 12×12 k-points (3 atoms): 104 s on 16 vCPUs (Intel Xeon).", "r²SCAN bands of a free sheet with spin–orbit coupling in VASP, on 24×24 k-points (3 atoms): 201 s on 16 vCPUs (AMD EPYC).", "r²SCAN+rVV10 relaxation of a free sheet in VASP, on 10×10 k-points (3 atoms): 472 s on 16 vCPUs (Intel Xeon).", "r²SCAN and HSE06 bands of a free sheet in VASP, on 18×18 k-points (3 atoms): 262 s on 16 vCPUs (Intel Xeon).", "r²SCAN bands of a free sheet with spin–orbit coupling in VASP, on 36×36 k-points (3 atoms): 470 s on 16 vCPUs (Intel Xeon).", "r²SCAN+rVV10 search for the stack's spacing in VASP, on 3×3 k-points (48 atoms): 2,414 s on 16 vCPUs (AMD EPYC).", "r²SCAN+rVV10 relaxation of the stack in VASP, on 3×3 k-points (48 atoms): 2,504 s on 16 vCPUs (AMD EPYC).", "r²SCAN+rVV10 energy and dipole of the stack in VASP, on 3×3 k-points (48 atoms): 820 s on 16 vCPUs (AMD EPYC).", "r²SCAN+rVV10 energy and dipole of the stack's lower sheet in VASP, on 3×3 k-points (21 atoms): 752 s on 16 vCPUs (Intel Xeon).", "r²SCAN+rVV10 energy and dipole of the stack's upper sheet in VASP, on 3×3 k-points (27 atoms): 1,324 s on 16 vCPUs (AMD EPYC)."]}